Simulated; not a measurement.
{"material": "amorphous B₅₇Mg₁₉Al₁₈Si₆ oxide", "family": "silicate glasses and oxynitrides", "design": {"base": "B", "second": "Si", "second_percent": 6, "third": "Al", "third_percent": 18, "fourth": "Mg", "fourth_percent": 19, "nitrogen": 0}, "nominal_atomic_percent": {"Al": 7.39, "B": 23.41, "Mg": 7.8, "O": 58.93, "Si": 2.46}, "method": "One cell of this glass, which learned potentials quenched from the melt and DFT then relaxed. One cell's values scatter about the glass's. Springs kept the hot anions from pairing. So fast a quench leaves more disorder than a real glass has, and the composition may really crystallise or unmix. VASP then calculated the cells in r²SCAN+rVV10 at one k-point, without spin. A cell counts as relaxed if no force is over 0.15 eV/Å. A learned potential proposes how the ions follow a strain or a field, and directions in which it slides are pinned. That can leave one cell's modulus a fifth too high. The moduli are Voigt's averages, an upper bound. Neighbours are counted within 1.32 times the cation's usual distance to its three nearest anions, and their means are over the cations. The mean bond length averages each kind of bond's median. The formation energy is from the elements' crystals and molecules, whose runs had their own cutoff and k-meshes, with no correction. The electrons' responses are plain r²SCAN's. The spectrum is of independent electrons on a finer mesh, with the empty bands raised by HSE06's shift. Tauc's line is fitted where α is 30,000 to 200,000 per cm, and no gap is given where it ends well below the cells' lowest transitions. The index is at 633 nm, from ε∞ in a finite field, with that spectrum's dispersion.", "check_against_measurements": {"summary": "Against measurements on dense films and bulk glasses of oxides and oxynitrides, this method's mean error, and its root-mean-square error in a change, were: density 1% low and 5% (45 cases); Young's modulus 18% low and 21% (29 cases); index 1% high and 3% (34 cases); dielectric constant κ 3% low and 37% (76 cases); Tauc gap 13% low and 23% (31 cases, and 1 with no value). Over amorphous materials of all sorts, they were 1% high and 2% for 50 bond lengths, and 1% high and 13% for 53 coordination numbers. No formation energy or thermal conductivity was compared.", "properties": {"density": {"bar": "met", "least_change_taken_as_resolved": "12%"}, "Young's modulus": {"bar": "missed, with an error in a change of 21% (23% among films), against a bar of 11% and 64% for predicting no change", "least_change_taken_as_resolved": "26%"}, "refractive index": {"bar": "missed, with an error in a change of 4.1% among films, against a bar of 3.5% and 19% for predicting no change", "least_change_taken_as_resolved": "7%"}, "dielectric constant κ": {"bar": "missed, with an error in a change of 37% (45% among films), against a bar of 15% and 90% for predicting no change", "least_change_taken_as_resolved": "57%"}, "Tauc gap": {"bar": "missed, with an error in a change of 23%, against a bar of 9% and 39% for predicting no change", "least_change_taken_as_resolved": "26%"}, "mean bond length": {"bar": "missed, with an error in a change of 2.7% among films, against a bar of 2% and 22% for predicting no change", "least_change_taken_as_resolved": "4%"}, "mean coordination number": {"bar": "missed, with an error in a change of 13% (15% among films), against a bar of 10% and 69% for predicting no change", "least_change_taken_as_resolved": "17%"}}}, "atoms_in_the_cell": {"Al": 8, "B": 24, "Mg": 8, "O": 60, "Si": 2}, "density_g_per_cm3": 2.402, "youngs_modulus_gpa": 67.581, "mean_coordination": 3.786, "mean_bond_length_angstrom": 1.648, "formation_energy_ev_per_atom": -2.744, "static_dielectric_constant": 5.353, "refractive_index": 1.554, "tauc_gap_ev": 6.916, "bulk_modulus_gpa": 55.413, "shear_modulus_gpa": 26.058, "electronic_dielectric_constant": 2.384, "hse06_gap_between_levels_at_gamma_ev": 6.269, "failures": [], "structure_from_the_learned_potential": {"cubic_cell_side_angstrom": 10.485, "positions_angstrom": {"Al": [[5.218, 7.249, 2.523], [7.438, 5.467, 1.029], [4.493, 4.993, 6.702], [7.529, 0.596, 4.485], [0.372, 7.821, 4.447], [8.61, 3.282, 5.722], [8.686, 7.513, 9.156], [0.236, 4.435, 7.828]], "B": [[7.898, 4.206, 2.916], [4.174, 1.289, 10.014], [9.579, 9.012, 2.061], [0.325, 1.529, 8.154], [8.892, 8.811, 5.297], [4.843, 0.762, 3.578], [1.259, 7.622, 1.589], [4.597, 2.7, 7.908], [2.339, 0.407, 8.985], [9.345, 0.712, 0.732], [2.861, 8.357, 3.516], [0.855, 2.5, 5.847], [4.002, 4.853, 3.745], [6.747, 6.454, 7.321], [9.992, 1.68, 3.914], [4.762, 7.409, 8.15], [0.436, 4.959, 5.345], [0.322, 2.55, 1.755], [7.0, 2.077, 7.051], [3.817, 9.584, 7.636], [2.447, 6.411, 7.998], [4.43, 9.471, 2.387], [1.066, 7.742, 9.624], [7.873, 7.857, 3.391]], "Mg": [[2.911, 0.015, 5.449], [5.03, 3.267, 1.597], [2.45, 4.829, 1.61], [6.449, 9.508, 7.016], [2.973, 2.843, 4.63], [10.181, 5.117, 0.613], [7.929, 4.529, 8.65], [3.414, 8.695, 10.433]], "O": [[0.127, 8.176, 2.553], [4.042, 0.256, 2.502], [9.804, 4.534, 9.248], [4.196, 1.349, 4.575], [3.86, 3.828, 7.819], [8.975, 0.893, 3.564], [7.373, 1.852, 5.653], [4.976, 6.655, 9.307], [9.896, 10.06, 1.281], [8.013, 3.079, 7.409], [5.879, 6.349, 1.144], [5.944, 7.602, 7.314], [1.6, 5.488, 7.604], [9.833, 4.71, 6.238], [4.478, 9.822, 6.518], [4.257, 8.65, 3.585], [9.712, 0.769, 8.002], [1.358, 8.421, 0.324], [10.028, 2.153, 5.258], [3.702, 6.592, 7.341], [0.563, 2.682, 7.382], [0.498, 2.124, 3.078], [1.835, 1.575, 5.642], [0.691, 6.12, 4.733], [8.256, 3.923, 4.159], [10.165, 8.998, 5.633], [1.127, 6.265, 1.32], [2.54, 10.114, 7.849], [6.152, 0.456, 3.473], [8.779, 7.662, 4.456], [3.57, 3.779, 2.961], [6.58, 4.621, 10.069], [7.095, 0.789, 7.847], [7.97, 6.452, 7.904], [3.168, 0.22, 10.113], [8.286, 8.726, 2.4], [8.362, 0.625, 10.265], [4.079, 4.564, 5.079], [4.318, 8.727, 8.597], [2.262, 7.258, 9.076], [1.263, 1.205, 9.097], [0.972, 3.606, 1.272], [8.473, 6.6, 0.137], [5.681, 2.591, 7.118], [10.407, 7.646, 8.998], [8.784, 4.832, 2.013], [2.053, 8.649, 4.55], [4.11, 6.051, 3.166], [7.769, 9.587, 5.494], [4.836, 8.704, 1.358], [2.487, 7.943, 2.288], [4.888, 1.768, 0.484], [1.273, 3.835, 5.28], [4.008, 4.642, 0.41], [6.685, 7.307, 3.442], [8.062, 9.097, 8.58], [6.198, 5.304, 6.919], [4.168, 1.635, 8.674], [6.658, 4.101, 2.318], [9.844, 1.942, 0.968]], "Si": [[8.354, 0.205, 8.715], [5.222, 5.504, 10.365]]}}, "structure_relaxed_by_dft": {"cubic_cell_side_angstrom": 10.524, "positions_angstrom": {"Al": [[5.303, 7.244, 2.609], [7.413, 5.435, 0.982], [4.549, 4.9, 6.85], [7.512, 0.59, 4.472], [0.39, 7.884, 4.469], [8.603, 3.297, 5.706], [8.731, 7.55, 9.195], [0.188, 4.444, 7.827]], "B": [[7.89, 4.186, 2.886], [4.099, 1.319, 10.13], [9.809, 9.097, 1.972], [0.318, 1.535, 8.135], [8.965, 8.89, 5.302], [4.804, 0.737, 3.522], [1.346, 7.541, 1.673], [4.708, 2.68, 8.057], [2.335, 0.389, 8.972], [9.443, 0.702, 0.675], [2.908, 8.224, 3.627], [0.809, 2.519, 5.824], [4.082, 4.903, 3.98], [6.794, 6.496, 7.358], [9.982, 1.674, 3.899], [4.757, 7.439, 8.16], [0.406, 4.997, 5.338], [0.263, 2.561, 1.739], [7.016, 2.08, 7.041], [3.856, 9.679, 7.562], [2.442, 6.4, 8.031], [4.391, 9.414, 2.39], [1.139, 7.776, 9.787], [8.038, 8.011, 3.247]], "Mg": [[2.903, 0.054, 5.419], [4.92, 3.426, 1.678], [2.335, 4.852, 1.614], [6.491, 9.528, 7.015], [2.895, 2.873, 4.575], [10.135, 5.109, 0.555], [7.879, 4.576, 8.615], [3.556, 8.674, 10.357]], "O": [[0.284, 8.281, 2.558], [4.017, 0.158, 2.474], [9.768, 4.538, 9.23], [4.117, 1.389, 4.456], [3.992, 3.836, 8.111], [8.977, 0.863, 3.559], [7.372, 1.855, 5.636], [4.945, 6.829, 9.429], [10.141, 10.151, 1.198], [8.027, 3.09, 7.399], [5.87, 6.322, 1.204], [5.96, 7.621, 7.345], [1.594, 5.458, 7.659], [9.84, 4.733, 6.233], [4.532, 9.912, 6.448], [4.277, 8.625, 3.612], [9.75, 0.764, 7.993], [1.637, 8.366, 0.45], [10.016, 2.169, 5.241], [3.734, 6.541, 7.412], [0.532, 2.7, 7.368], [0.45, 2.125, 3.061], [1.79, 1.593, 5.609], [0.676, 6.172, 4.758], [8.244, 3.934, 4.143], [10.223, 9.014, 5.728], [1.001, 6.255, 1.271], [2.595, 10.249, 7.779], [6.121, 0.433, 3.481], [8.931, 7.826, 4.335], [3.507, 4.018, 3.042], [6.495, 4.676, 10.047], [7.132, 0.786, 7.847], [8.042, 6.522, 7.889], [3.144, 0.187, 10.104], [8.499, 8.804, 2.22], [8.447, 0.538, 10.269], [4.017, 4.423, 5.276], [4.303, 8.785, 8.512], [2.243, 7.304, 9.055], [1.273, 1.21, 9.064], [0.916, 3.611, 1.252], [8.423, 6.56, 0.071], [5.688, 2.604, 7.124], [10.444, 7.813, 9.305], [8.769, 4.812, 1.97], [2.083, 8.698, 4.586], [4.572, 6.08, 3.658], [7.816, 9.632, 5.488], [4.768, 8.626, 1.371], [2.534, 7.504, 2.535], [4.564, 1.918, 0.645], [1.221, 3.858, 5.248], [3.921, 4.802, 0.464], [6.83, 7.537, 3.337], [8.101, 9.113, 8.546], [6.245, 5.31, 7.038], [4.396, 1.57, 8.801], [6.656, 4.057, 2.277], [9.807, 1.969, 0.957]], "Si": [[8.398, 0.181, 8.698], [5.17, 5.588, 10.413]]}}, "run_times": ["melt and quench on the learned potential PET-MAD-S 1.6 (with VASP's single points, to correct its pressure), 6 runs (97 to 102 atoms): 2,854 to 6,021 s each on 4 vCPUs (AMD EPYC, Intel Xeon).", "r²SCAN+rVV10 relaxation in VASP, 6 runs (97 to 102 atoms): 298 to 888 s each on 16 vCPUs (AMD EPYC, Intel Xeon).", "r²SCAN response to a field in VASP, 4 runs (98 to 102 atoms): 447 to 1,003 s each on 16 vCPUs (AMD EPYC, Intel Xeon).", "r²SCAN+rVV10 force constants in VASP, 4 runs (98 to 102 atoms): 419 to 661 s each on 16 vCPUs (AMD EPYC).", "r²SCAN+rVV10 elastic constants in VASP, 6 runs (97 to 102 atoms): 583 to 910 s each on 16 vCPUs (AMD EPYC, Intel Xeon).", "HSE06 levels in VASP, 4 runs (98 to 102 atoms): 121 to 185 s each on 16 vCPUs (AMD EPYC).", "r²SCAN optical spectrum in VASP, 4 runs (98 to 102 atoms): 320 to 532 s each on 16 vCPUs (AMD EPYC, Intel Xeon)."]}